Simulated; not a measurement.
{"formula": "C14H22Cl4N4", "space_group": "P-1", "property": "relaxed structure and formation energy", "method": {"name": "r²SCAN+rVV10", "program": "dft", "known_error": "On molecular and organic crystals with hydrogen in our tests, none with a Hubbard U, it put 14 formation energies 0.1 eV per atom below their measured enthalpies, and made volumes 5% too small, on average. Its competing phases and elements may have used any of our builds. Put on one zero, their energies agreed within 0.13 meV per atom in nine of ten, but about one magnetic run in fifty ended in another state."}, "notes": ["The hull is built from a list of measured and predicted phases of these elements, in the same method. Most of those were relaxed by a learned potential and then loosely by DFT, which in a few left the potential's cell as it was.", "The formation energy leaves out zero-point energy, which matters with so much hydrogen, and in our tests those of compounds rich in N–H bonds lay 0.06 to 0.19 eV per atom below their measured enthalpies.", "The cohesive energy is relative to free atoms, and not to free molecules.", "An organic compound can lie far above the hull and still keep, since its bonds change only over high barriers.", "The groups are judged by their atoms' distances, and leave out bonds to metals.", "A label such as C1 counts that element's sites, in the structure's order.", "The formation energy is relative to graphite, H₂ molecules, N₂ molecules and Cl₂ molecules.", "Our list of phases has no other structure of this formula, so none was compared.", "In a crystal of molecules, the gap in r²SCAN+rVV10 was typically 35 to 45% narrower than by G₀W₀ in our tests."], "structure": {"cell": {"a": 5.211, "b": 8.979, "c": 10.587, "alpha": 64.58, "beta": 79.96, "gamma": 85.9}, "sites": [["C", "2i", 0.015, 0.2693, 0.2165], ["C", "2i", 0.0251, 0.5259, 0.4205], ["C", "2i", 0.0715, 0.4151, 0.2409], ["C", "2i", 0.0911, 0.991, 0.2409], ["C", "2i", 0.0991, 0.9889, 0.8412], ["C", "2i", 0.1472, 0.1197, 0.2712], ["C", "2i", 0.1704, 0.7167, 0.8665], ["H", "2i", 0.0503, 0.4805, 0.8136], ["H", "2i", 0.1245, 0.3886, 0.6307], ["H", "2i", 0.1695, 0.6794, 0.5622], ["H", "2i", 0.1594, 0.2963, 0.4451], ["H", "2i", 0.1618, 0.0845, 0.8663], ["H", "2i", 0.1983, 0.8766, 0.2795], ["H", "2i", 0.2184, 0.5814, 0.3728], ["H", "2i", 0.2811, 0.6049, 0.9138], ["H", "2i", 0.2759, 0.4531, 0.2046], ["H", "2i", 0.2945, 0.1027, 0.3375], ["H", "2i", 0.3588, 0.822, 0.961], ["N", "2i", 0.0152, 0.3773, 0.3944], ["N", "2i", 0.2218, 0.8441, 0.8923], ["Cl", "2i", 0.4201, 0.2903, 0.8903], ["Cl", "2i", 0.4887, 0.2063, 0.5188]], "relaxed_in": "r²SCAN+rVV10", "before_relaxation": {"source": "a measured one from the Crystallography Open Database", "space_group": "P-1", "cell": {"a": 5.216, "b": 9.069, "c": 10.881, "alpha": 65.62, "beta": 82.15, "gamma": 87.04}, "sites": [["C", "2i", 0.0148, 0.271, 0.221], ["C", "2i", 0.0236, 0.524, 0.4244], ["C", "2i", 0.075, 0.4138, 0.2481], ["C", "2i", 0.0786, 0.9995, 0.2398], ["C", "2i", 0.1081, 0.9777, 0.8429], ["C", "2i", 0.14, 0.1232, 0.2724], ["C", "2i", 0.169, 0.7112, 0.864], ["H", "2i", 0.0279, 0.4945, 0.8028], ["H", "2i", 0.1091, 0.4011, 0.6192], ["H", "2i", 0.128, 0.671, 0.573], ["H", "2i", 0.137, 0.313, 0.437], ["H", "2i", 0.1534, 0.0615, 0.8641], ["H", "2i", 0.1637, 0.9008, 0.2737], ["H", "2i", 0.1902, 0.578, 0.388], ["H", "2i", 0.2541, 0.613, 0.9014], ["H", "2i", 0.2561, 0.4429, 0.2172], ["H", "2i", 0.266, 0.1079, 0.3293], ["H", "2i", 0.335, 0.814, 0.95], ["N", "2i", 0.0195, 0.3778, 0.3957], ["N", "2i", 0.225, 0.8348, 0.8928], ["Cl", "2i", 0.4097, 0.2919, 0.8961], ["Cl", "2i", 0.4962, 0.2103, 0.5182]]}}, "values": {"formation_energy_eV_per_atom": -0.244, "energy_above_hull_meV_per_atom": 185, "cohesive_energy_eV_per_atom": 4.42, "band_gap_eV": 3.08, "gap_is_direct": false, "least_direct_gap_eV": 3.11, "density_g_per_cm3": 1.46, "volume_Å3_per_atom": 10.01, "magnetic_order": "none", "covalent_groups_of_non_metals_per_formula_unit": {"C14H22N4": 1}, "dimensions_of_bonding": 0, "is_polar": false, "nearest_neighbours_Å": {"H–N": 1.05, "C–H": 1.08, "C–C": 1.38, "H–Cl": 1.98}, "neighbours": {"C1": "3 C (1 at 1.38, 1 at 1.40 and 1 at 1.50 Å)", "C2 and C3": "2 H at 1.09 Å (109 to 110° apart), 1 N at 1.48 to 1.49 Å and 1 C at 1.50 to 1.52 Å (N–C–C 109 to 111°)", "C4 and C6": "1 H at 1.08 to 1.09 Å and 2 C at 1.38 to 1.40 Å (C–C–C 120°)", "C5 and C7": "1 H at 1.09 Å, 1 N at 1.34 Å and 1 C at 1.38 Å (N–C–C 119 to 120°)", "H1, H2, H5, H6, H7, H8, H9 and H10": "1 C at 1.08 to 1.09 Å", "H3, H4 and H11": "1 N at 1.05 to 1.06 Å, facing 1 Cl at 1.98 Å (N–H···Cl 162 to 178°)", "N1": "2 H at 1.05 Å (110° apart) and 2 C at 1.48 and 1.49 Å (C–N–C 112°)", "N2": "1 H at 1.06 Å and 2 C at 1.34 Å (C–N–C 123°)", "Cl1": "1 H at 1.98 Å", "Cl2": "2 H at 1.98 Å (124° apart)"}, "lowest_mixture_of_other_formulas": [{"formula": "NH4Cl", "space_group": "P-43m", "share_of_atoms": 0.545, "formation_energy_eV_per_atom": -0.706, "structure_is_from": "the Materials Project"}, {"formula": "C", "share_of_atoms": 0.284}, {"formula": "CH4", "space_group": "I-43m", "share_of_atoms": 0.171, "formation_energy_eV_per_atom": -0.258, "structure_is_from": "the Materials Project"}], "energy_above_that_mixture_meV_per_atom": 185}, "measured": ["Measured at 295 K: a = 5.216 Å, b = 9.069 Å, c = 10.881 Å, α = 65.62°, β = 82.15° and γ = 87.04° (Liu et al., RSC Advances, 2014; COD 7217712). The relaxed volume is 5.1% smaller. In the measured cell, the relaxed fractional coordinates put every atom but H within 0.11 Å of its measured place, and every H within 0.27 Å. A measured place of H is often rough, above all where it was found with X-rays, which hardly see H and put it too near the atom that it is bonded to.", "Measured: volume 10.56 Å³/atom (295 K, diffraction)."], "notes_on_the_results": {"notes": ["DFT reaches this structure both by itself and after a learned potential has taken the relaxation's first steps. No distortion of lower symmetry was looked for, except any that an order of spins or orbitals brings, so the crystal may be unstable against one.", "Its volume ends 5% smaller than in the measured structure from which it began. The calculation leaves out thermal and zero-point expansion.", "The strongest bonds, judged by their lengths, form separate C₁₄H₂₂N₄ groups and single Cl atoms, and the shortest contact between those is H–Cl at 1.98 Å. Between atoms other than H it is N–Cl at 3.00 Å.", "No moments survive from a start with parallel spins.", "The band gap is indirect, from a point near k = (0.25, 0, 0) to the zone-boundary point k = (0.5, 0, 0). The least direct gap lies at the zone-boundary point k = (0.5, 0, 0). Here k is in the reciprocal axes of the conventional cell."]}, "run_times": {"relaxation_and_ground_state": ["The learned potential PET-MAD, first guess at the structure, which DFT may not use (44 atoms): 18 s on 4 vCPUs (Intel Xeon).", "r²SCAN+rVV10 single point, 2 runs (44 atoms, 24 k-points, spin-polarised): 10 to 12 s each on 16 vCPUs (AMD EPYC).", "r²SCAN+rVV10 relaxation, 3 runs (44 atoms): from 13 s (16 k-points, 9 steps) to 38 s (24 k-points, 14 steps) on 16 vCPUs (AMD EPYC), summing to 68 s.", "r²SCAN+rVV10 single point with band energies, 2 runs (44 atoms, 24 k-points): 12 s (bands at 45 k-points) and 14 s (bands at 70 k-points) on 16 vCPUs (AMD EPYC).", "Together these used 32 vCPU-minutes."]}}